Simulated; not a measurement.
{"formula": "GaAlP2", "space_group": "R3m", "property": "point defect", "of": {"defect": "C on P's site", "site": ["P", "3a", 0, 0, 0.125]}, "method": {"name": "r²SCAN supercell at one k-point, searched from several starting structures in PBEsol, corrected for its size, and set against HSE06's band edges", "program": "VASP 6.6.1, with our DFT code for the band edges and the permittivity, and pydefect 0.10.1 for the correction", "known_error": "Twenty-four acceptors' levels were 0.26 eV from measured ones on average, and mostly too deep; formation energies were 0.5 eV off for Schottky and Frenkel pairs, nearly all in halides, and a like calculation of neutral oxygen vacancies was 0.8 eV off."}, "notes": ["Charges from +1 to −1 were calculated, in a supercell of 48 atoms whose images lie 10.2 Å apart. There, at one mean-value k-point, away from Γ, VASP relaxed nine defect structures with PBEsol, and then, with r²SCAN, the best at each charge that the defect held. A relaxation stops, often at its first step in the second functional, once it is predicted to gain under 4 meV more in the first or 8 meV in the second, and that gain is counted. One that runs out of steps may have up to 50 meV left. The size correction (after Kumagai and Oba) uses a static permittivity of 10.4 to 10.5 by axis. Of two sites it is on the one that is lowest at a charge of −1, by 0.30 eV in PBEsol. Its other charges were started only there, and on another site its levels may differ.", "Only the nearest neighbours are listed, so longer bonds may be left out.", "The remaining notes are on the crystal's structure and ground state.", "The gap in r²SCAN is typically 20 to 30% too narrow, by our tests."], "caution": "Some of these results are doubtful; see the notes after them.", "structure": {"cell": {"a": 3.866, "c": 18.936}, "sites": [["Ga", "3a", 0, 0, 0], ["Al", "3a", 0, 0, 0.4997], ["P", "3a", 0, 0, 0.125], ["P", "3a", 0, 0, 0.6249]], "relaxed_in": "r²SCAN", "starting_structure": "a guess, made by putting other elements into another crystal's structure, and relaxing or resizing it with learned potentials"}, "values": {"host_band_gap_eV": 2.26, "stable_charges": [0, -1], "transition_levels": [{"charges": "0/-1", "above_valence_band_eV": 0.07, "below_conduction_band_eV": 2.19, "kind": "shallow acceptor"}], "formation_energy_with_fermi_level_at_valence_band_top_eV": {"0": 2.09, "-1": 2.16}, "formation_energy_with_fermi_level_in_mid_gap_eV": 1.03, "growth_for_these_energies": {"favours_the_defect": "most", "chemical_potentials_from_elements_at_0_K_eV": {"C": 0.0, "P": -1.05}, "in_equilibrium_with": ["elemental C", "elemental Ga", "solid AlP from the Materials Project"]}}, "ground_state": {"method": "r²SCAN", "program": "our DFT code", "energy_above_hull_meV_per_atom": 3, "magnetic_order": "none"}, "notes_on_the_results": {"notes": ["Aligned by the mean electrostatic potential, HSE06's valence-band top lies 0.29 eV below r²SCAN's, and its conduction-band bottom 0.09 eV above r²SCAN's, whose gap is 1.88 eV with the supercell's settings. Unless it is said below, a deep level stays put while those edges move, so its depth changes by that edge's shift.", "The level (0/−1) is shallow: no deeper state of its hole was found by a search that began in PBEsol, and a hydrogen-like model with a calculated band mass of 0.55 free-electron masses binds it by roughly 0.069 eV.", "At a charge of −1, it has 3 Al at 2.01 Å and 1 Ga at 2.04 Å, where P had 1 Ga at 2.37 Å and 3 Al at 2.37 Å.", "These energies put the crystal 3 meV per atom above its competing phases of other formulas, which is within the functional's error, so it is taken as level with them, which narrows the chemical potentials' range or fixes them.", "With the Fermi level at the valence-band top, the formation energy is 3.12 eV at a charge of +1. By these runs that charge is never stable, and in a larger cell the defect may not keep it.", "With the Fermi level less than 0.10 eV below the conduction-band bottom its energy is below zero, so it would form until it had pushed the Fermi level back."]}, "run_times": {"this_property": ["Our DFT code, r²SCAN single point (4 atoms, 108 k-points): 4 s on 4 vCPUs (AMD EPYC).", "Our DFT code, HSE06 single point with band energies (4 atoms, 108 k-points, bands at 1 k-point): 13 s on 16 vCPUs (AMD EPYC).", "Our DFT code, r²SCAN single point with band energies (4 atoms, 256 k-points, bands at 4 k-points): 3 s on 4 vCPUs (AMD EPYC).", "Our DFT code, r²SCAN DFPT Γ-point phonons, permittivity and Born charges with their ground state (4 atoms, 196 k-points, further k-points of its own for the field's response): 23 s on 4 vCPUs (AMD EPYC).", "pydefect, finite-size charge corrections, 8 runs: 1 to 2 s each on 4 vCPUs, summing to 14 s.", "Its runs, timed or not, include those on the perfect crystal, and any on an element, but not those behind its hull of competing phases."]}}